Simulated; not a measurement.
{"formula": "Bi6Cu3S10I", "space_group": "Pnma", "property": "the gap and the moments in a hybrid functional", "method": {"name": "a hybrid functional, starting from the crystal as relaxed in r²SCAN", "program": "dft", "settings": {"hybrid": "B3LYP"}, "run_in": "B3LYP", "as_run": ["The DFT code calculated the crystal as relaxed in r²SCAN, with no atom moved, in B3LYP, which has 20% exact exchange at every range, with parameters fitted to molecules."], "in_general": "Bands and any moments are made self-consistent in the hybrid from the ground state's magnetic order, with atoms held and without spin–orbit coupling. The less a crystal screens, the more exact exchange it needs. In our tests against 125 nonmagnetic solids' measured gaps, HSE06 was mostly nearer where PBE0 gave under 5 eV, which averaged 0.5 too wide. PBE0 was nearer above. Beyond 6.5 eV both fell short. The DFT code gives the levels and the moments, and our own scripts find the band edges among them.", "caveats": ["Spin–orbit coupling, which is left out, may narrow this gap. In our tests on 266 insulators with bismuth, pooled over methods from PBE and r²SCAN to hybrids and G₀W₀, it took 0.45 eV off the gap in the median, and up to 1.7."]}, "notes": ["The DFT code calculated the crystal as relaxed in r²SCAN, with no atom moved, in B3LYP, which has 20% exact exchange at every range, with parameters fitted to molecules."], "values": {"band_gap_by_B3LYP_in_eV": 1.75}, "structure": {"cell": {"a": 17.615, "b": 4.001, "c": 27.487}, "sites": [["Bi", "4c", 0.0132, 0.25, 0.1483], ["Bi", "4c", 0.1341, 0.25, 0.7413], ["Bi", "4c", 0.2427, 0.25, 0.3441], ["Bi", "4c", 0.339, 0.25, 0.0744], ["Bi", "4c", 0.4013, 0.25, 0.507], ["Bi", "4c", 0.4547, 0.25, 0.9374], ["Cu", "4c", 0.0528, 0.25, 0.3124], ["Cu", "4c", 0.3178, 0.25, 0.6146], ["Cu", "4c", 0.3394, 0.25, 0.7505], ["S", "4c", 0.0311, 0.25, 0.9473], ["S", "4c", 0.0817, 0.25, 0.5121], ["S", "4c", 0.1341, 0.25, 0.0783], ["S", "4c", 0.1468, 0.25, 0.8365], ["S", "4c", 0.1955, 0.25, 0.6344], ["S", "4c", 0.2401, 0.25, 0.249], ["S", "4c", 0.3788, 0.25, 0.83], ["S", "4c", 0.4, 0.25, 0.6792], ["S", "4c", 0.4716, 0.25, 0.2516], ["S", "4c", 0.4775, 0.25, 0.1154], ["I", "4c", 0.2514, 0.25, 0.9545]], "relaxed_in": "r²SCAN", "starting_structure": "a measured one from the Crystallography Open Database"}, "notes_on_the_results": {"notes": ["Band gap (B3LYP): 1.75 eV, direct, at Γ. Spin–orbit coupling, which is left out, may narrow this gap. In our tests on 266 insulators with bismuth, pooled over methods from PBE and r²SCAN to hybrids and G₀W₀, it took 0.45 eV off the gap in the median, and up to 1.7. r²SCAN's own gap is 0.77 eV, and direct."]}, "run_times": {"this_calculation": ["B3LYP single point (80 atoms, 4 k-points): 80 s on 32 vCPUs (AMD EPYC)."]}}